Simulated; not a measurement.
{"property": "energy of a planar fault", "host": "Al3Sc", "host_structure": "L1₂", "fault": "complex stacking fault on (1 1 1), with a shift of 1/6[1 1 -2]", "series": ["The complex stacking fault on (1 1 1), with a shift of 1/6[1 1 -2] in L1₂ crystals", "Planar faults in L1₂ Al3Sc"], "definition": "The energy is the excess over the perfect crystal, for each unit of the fault's area.", "method": "r²SCAN in our DFT code, with plane waves and PAW, in a periodic cell of 40 atoms with no vacuum, and one fault in its 24 Å. The learned potential PET-MAD relaxed 4 shaken starts, and 4 in cells doubled in the plane. r²SCAN relaxed the ideal structure, the potential's lowest and a shake of the best, with the atoms and the cell's third vector free. No atom was added or removed. The plane waves faded out smoothly about a cutoff of 330 eV, with Gaussian smearing of 0.2 eV, and energies are taken to zero width. It was relaxed on 7×7×2 k-points, and its energy is on 14×14×4. Our DFT code's search for lower electronic states ran on each final structure, on the coarser mesh, and included magnetic ones. PBEsol, RPBE and LDA repeated it as single points on r²SCAN's structures, at 300, 300 and 300 eV. The structures were scaled by 0.996 for PBEsol, 1.013 for RPBE and 0.987 for LDA, which brings the pure host to that functional's own volume. As one of a random few per cent, r²SCAN's single points were repeated in VASP 6.6.1, at 520 eV and from our DFT code's moments, on the coarser mesh and with our DFT code's change to the finer one added. There is no spin–orbit coupling, and no vibration or temperature. Neighbours are listed out to 3.53 Å, or to 1.22 times the nearest one's distance if that is more.", "known_errors": "This method missed its check against measurements. On 15 faults in eight ordered metals the median error was 41% (57 mJ/m²), 13 were too high, seven of them twofold or more, and only 52 of 75 pairs were in the right order. Cells half as long again moved 14 faults' energies by 1.2 mJ/m² (0.5%) on average, and at most by 9 (2.5%). A search with about three times the starts changed none of 19 boundaries drawn at random. A metal's expansion is an estimate, corrected by the finer mesh's stress and a guessed stiffness, and can differ by 0.05 Å from its relaxed structure's.", "fault_energy_mJ_per_m2": {"r2SCAN": 572, "PBEsol": 523, "RPBE": 453, "LDA": 569, "r2SCAN in VASP": 574}, "agreement": "The methods agree on the sign. They span 121, or 22% of their mean size.", "at_the_fault_r2SCAN": {"energy_for_each_cell_of_the_plane_meV": 1033.3, "area_of_that_cell_ang2": 28.93, "on_the_coarser_mesh_mJ_per_m2": 590, "expansion_along_the_normal_ang": 0.2, "nearest_inequivalent_atoms": [{"element": "Al", "height_ang": -3.54, "neighbours_ang": "1 Sc at 2.836, 2 Al at 2.867, 2 Sc at 2.883, 1 Al at 2.889, 1 Al at 2.895, 1 Sc at 2.898, 3 Al at 2.912, 1 Al at 3.015", "bader_charge_e": -0.42}, {"element": "Al", "height_ang": -3.54, "neighbours_ang": "1 Sc at 2.859, 2 Al at 2.868, 1 Sc at 2.884, 2 Al at 2.886, 2 Sc at 2.890, 2 Al at 2.911, 2 Al at 2.985", "bader_charge_e": -0.44}, {"element": "Sc", "height_ang": -3.5, "neighbours_ang": "2 Al at 2.883, 2 Al at 2.890, 2 Al at 2.898, 4 Al at 2.926, 2 Al at 2.963", "bader_charge_e": 1.29}, {"element": "Sc", "height_ang": -1.25, "neighbours_ang": "2 Al at 2.836, 1 Al at 2.859, 2 Al at 2.886, 2 Al at 2.892, 2 Al at 2.908, 2 Al at 3.009, 1 Sc at 3.155", "bader_charge_e": 1.26}, {"element": "Al", "height_ang": -1.13, "neighbours_ang": "2 Al at 2.866, 2 Sc at 2.892, 4 Al at 2.915, 2 Al at 2.924, 1 Sc at 2.924, 1 Al at 2.983", "bader_charge_e": -0.37}, {"element": "Al", "height_ang": -1.05, "neighbours_ang": "1 Al at 2.816, 1 Al at 2.855, 1 Al at 2.866, 1 Sc at 2.886, 1 Sc at 2.908, 1 Al at 2.917, 2 Al at 2.925, 1 Sc at 2.963, 1 Al at 2.985, 1 Sc at 3.009, 1 Al at 3.015", "bader_charge_e": -0.43}, {"element": "Al", "height_ang": 1.25, "neighbours_ang": "1 Al at 2.816, 1 Al at 2.855, 1 Al at 2.866, 1 Sc at 2.886, 1 Sc at 2.908, 1 Al at 2.917, 2 Al at 2.925, 1 Sc at 2.963, 1 Al at 2.985, 1 Sc at 3.009, 1 Al at 3.015", "bader_charge_e": -0.43}, {"element": "Al", "height_ang": 1.34, "neighbours_ang": "2 Al at 2.866, 2 Sc at 2.892, 4 Al at 2.915, 2 Al at 2.924, 1 Sc at 2.924, 1 Al at 2.983", "bader_charge_e": -0.37}, {"element": "Sc", "height_ang": 1.45, "neighbours_ang": "2 Al at 2.836, 1 Al at 2.859, 2 Al at 2.886, 2 Al at 2.892, 2 Al at 2.908, 2 Al at 3.009, 1 Sc at 3.155", "bader_charge_e": 1.26}, {"element": "Sc", "height_ang": 3.7, "neighbours_ang": "2 Al at 2.883, 2 Al at 2.890, 2 Al at 2.898, 4 Al at 2.926, 2 Al at 2.963", "bader_charge_e": 1.29}]}, "starts_on_the_coarser_mesh_r2SCAN": [{"start": "the ideal structure", "atoms": 40, "energy_mJ_per_m2": 590, "sideways_move_from_the_ideal_ang": 0.09, "ended": "as the one given"}, {"start": "the potential's lowest", "atoms": 40, "energy_mJ_per_m2": 590, "sideways_move_from_the_ideal_ang": 0.09}, {"start": "a shake of the best", "atoms": 40, "energy_mJ_per_m2": 590, "sideways_move_from_the_ideal_ang": 0.09}], "perfect_crystal_r2SCAN": {"space_group": "Pm-3m (221)", "unstrained_cell_to_which_the_indices_refer": {"a_ang": 4.087, "b_ang": 4.087, "c_ang": 4.087, "alpha": 90.0, "beta": 90.0, "gamma": 90.0}, "bulk_modulus_at_fixed_shape_and_sites_GPa": 94, "atoms": [{"element": "Al", "neighbours_ang": "8 Al at 2.890, 4 Sc at 2.890", "bader_charge_e": -0.42}, {"element": "Sc", "neighbours_ang": "12 Al at 2.890", "bader_charge_e": 1.26}]}, "structure_r2SCAN": {"space_group": "C2/m (12)", "cell_ang": [[5.779, 0.0, 0.0], [2.89, 5.005, 0.0], [1.364, 0.787, 23.828]], "atoms_ang": ["Al 4.376 4.195 1.195", "Al 5.821 1.693 1.195", "Al 7.265 4.194 1.195", "Sc 2.931 1.692 1.195", "Al 4.374 0.859 3.562", "Al 2.931 3.358 3.562", "Al 1.490 0.860 3.560", "Sc 5.821 3.361 3.548", "Al 7.262 2.529 5.928", "Al 5.821 5.025 5.928", "Al 4.376 2.526 5.921", "Sc 8.713 5.031 5.923", "Al 4.364 4.201 8.283", "Al 5.820 1.679 8.283", "Al 7.275 4.200 8.281", "Sc 2.938 1.696 8.329", "Al 4.360 0.829 10.780", "Al 2.898 3.362 10.780", "Al 1.445 0.834 10.691", "Sc 5.798 3.348 10.576", "Al 5.754 1.674 13.076", "Al 4.327 4.146 13.076", "Al 2.890 1.668 13.164", "Sc 7.206 4.160 13.280", "Al 2.860 3.307 15.573", "Al 4.294 0.824 15.573", "Al 5.729 3.307 15.574", "Sc 1.397 0.806 15.526", "Al 5.741 4.979 17.927", "Al 7.183 2.483 17.927", "Al 8.628 4.981 17.934", "Sc 4.291 2.477 17.933", "Al 5.740 1.644 20.293", "Al 4.294 4.150 20.293", "Al 2.844 1.642 20.295", "Sc 7.183 4.147 20.307", "Al 2.848 3.313 22.660", "Al 4.294 0.810 22.660", "Al 5.739 3.313 22.661", "Sc 1.404 0.810 22.660"]}, "run_times": ["r²SCAN relaxation of the perfect crystal, in our DFT code (4 atoms): 14 s on 8 vCPUs (AMD EPYC).", "a search of a boundary's structures on the learned potential PET-MAD (40 atoms): 40 s on 16 vCPUs (Intel Xeon).", "r²SCAN relaxation of a fault, with single points of it and of the perfect crystal, in our DFT code (40 atoms): 342 s on 16 vCPUs (AMD EPYC).", "PBEsol search for the perfect crystal's volume, in our DFT code (4 atoms): 5 s on 8 vCPUs (AMD EPYC).", "PBEsol single points on r²SCAN's structures, in our DFT code (40 atoms): 67 s on 16 vCPUs (AMD EPYC).", "RPBE search for the perfect crystal's volume, in our DFT code (4 atoms): 6 s on 8 vCPUs (AMD EPYC).", "RPBE single points on r²SCAN's structures, in our DFT code (40 atoms): 93 s on 16 vCPUs (AMD EPYC).", "LDA search for the perfect crystal's volume, in our DFT code (4 atoms): 5 s on 8 vCPUs (AMD EPYC).", "LDA single points on r²SCAN's structures, in our DFT code (40 atoms): 69 s on 16 vCPUs (AMD EPYC)."]}